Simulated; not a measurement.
{"formula": "BaAgTaS4", "space_group": "P2_1/m", "property": "refractive index and optical absorption", "method": {"name": "r²SCAN+rVV10 by independent particles, moved to HSE06's gap, without excitons, local fields, phonons or spin–orbit coupling", "program": "dft", "known_error": "In our tests on 54 crystals with direct gaps over 1.2 eV, it missed the refractive index measured below the gap by 3% on average, while Abbe numbers were about a quarter too high, and absorption near the edge was often only half the measured."}, "notes": ["The onsets share the error of HSE06's gap. In our tests on nine compounds of Cu with an early transition metal, HSE06 was usually too wide, by 0.3 eV on average, and in two such oxides of Ag it was within 0.25.", "Coordinates of k are in the reciprocal axes of the conventional cell.", "The remaining notes are on the crystal's structure and ground state.", "r²SCAN+rVV10 puts Cu's and Ag's filled d levels too high, so such a compound's gap is typically 0.6 to 1.1 eV too narrow, and can close."], "values": {"refractive_index_at_long_wavelengths": 2.43, "electronic_permittivity": 5.89, "refractive_index_at_589_nm": 2.6, "refractive_index_at_589_nm_by_polarisation": {"along b": 2.53, "at 23° from c": 2.6, "at 38° from a": 2.68}, "birefringence_at_long_wavelengths": 0.125, "birefringence_at_589_nm": 0.157, "abbe_number": 9.6, "onset_of_direct_absorption_at_1_per_μm_eV": 3.15, "onset_above_band_gap_eV": 0.19, "onset_of_direct_absorption_at_10_per_μm_eV": 3.29, "direct_absorption_at_589_nm_per_μm": 0, "efficiency_of_an_ideal_solar_cell_0.5_μm_thick_by_direct_absorption_percent": 2.9}, "structure": {"cell": {"a": 6.109, "b": 7.137, "c": 8.509, "beta": 104.92}, "sites": [["Ag", "2e", 0.2174, 0.25, 0.3802], ["Ba", "2e", 0.2552, 0.25, 0.92], ["Ta", "2e", 0.7017, 0.25, 0.3144], ["S", "2e", 0.8604, 0.25, 0.0973], ["S", "2e", 0.9543, 0.25, 0.5619], ["S", "4f", 0.4649, -0.0007, 0.2714]], "relaxed_in": "r²SCAN+rVV10", "starting_structure": "a calculated one from the Alexandria database"}, "ground_state": {"method": "r²SCAN+rVV10", "program": "dft", "energy_above_hull_meV_per_atom": 68, "magnetic_order": "none"}, "notes_on_the_results": {"notes": ["Every transition is moved up by 0.63 eV, which makes the least direct gap 3.14 eV, as in HSE06. The band gap in HSE06 is 2.95 eV, and without phonons nothing is absorbed between the two.", "The transition across r²SCAN+rVV10's least direct gap, at the zone-boundary point k = (0.5, 0, 0), is weak: its Kane energy 2|p|²/m is 0.54 eV, as a mean over polarisations. That is summed over the 2 transitions within about 0.03 eV of the lowest. The first transition at that point whose mean Kane energy is 1 eV or more lies 0.80 eV higher.", "Some polarisation reaches 1 per μm at 3.14 eV, and at 3.22 eV all of them do, a spread of 0.08 eV. The first polarisation lies along b and the last at 51° from a, 90° apart.", "Up to 10 eV, the mean ε₂, smoothed by 0.1 eV, has peaks of 7.5 at 4.3 eV and 6.8 at 6.8 eV.", "Sunlight (AM1.5G) offers 2.1 mA/cm² above the band gap of 2.95 eV, of which a film 500 nm thick on a mirror, with no reflection at its front, absorbs 1.2 by direct transitions. With only the radiative loss of a perfect absorber with that gap, a film's efficiency would be 2.9%."]}, "run_times": {"this_property": ["HSE06 single point with band energies (14 atoms, 24 k-points, bands at 9 k-points): 29 s on 16 vCPUs (AMD EPYC).", "r²SCAN+rVV10 single point with independent-particle optics (14 atoms, 48 k-points, 24-point k-mesh for the optics, 152 bands, k·p interpolation between the k-points): 80 s on 4 vCPUs (AMD EPYC).", "r²SCAN+rVV10 single point with independent-particle optics (14 atoms, 48 k-points, 1 k-point for the optics, 49 empty bands): 36 s on 4 vCPUs (AMD EPYC).", "Together these used 15 vCPU-minutes."]}}